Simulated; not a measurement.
{"formula": "TcO2", "space_group": "P2_1/c", "property": "dielectric response", "method": {"name": "r²SCAN finite displacements for the vibrations and the Born charges, by forces and Berry phases, and HSE06 perturbation theory for the electronic permittivity, at 0 K, in its magnetic order", "program": "dft", "known_error": "In our tests of this method on magnetic insulators in which HSE06 gave a value, most of them with a U, the electronic permittivity was typically 5% from the measured one (12 crystals, whose mean errors reached 10%), and the static one typically 7% (15, many measured at room temperature, whose mean errors reached 21%), but no tested crystal had a moment on a 4d or 5d metal."}, "notes": ["Perturbation theory here doesn't take r²SCAN with spin, so the electronic permittivity is HSE06's, on the same structure.", "The indices and the reflectance, at normal incidence, hold well below the gap and above the vibrations, and the polarisability is by Clausius and Mossotti's relation. A single permittivity is a mean over directions, and the single index and the reflectance follow from the mean electronic permittivity. The principal indices are listed lowest first, and the birefringence is their spread.", "Tensors have x along a and y in the plane of a and b, and a Born tensor is that of the atom at its site's listed position, with a row for each direction of the field. An element's sites are numbered in the structure's order.", "The listed frequencies are harmonic, at Γ and transverse, with each degenerate set given once. Stability away from Γ wasn't calculated.", "The remaining notes are on the crystal's structure and ground state.", "r²SCAN can choose the wrong magnetic order, or give one to a crystal that really has none."], "caution": "Some of these results are doubtful; see the notes after them.", "structure": {"cell": {"a": 5.508, "b": 4.804, "c": 5.533, "beta": 117.84}, "sites": [["Tc", "4e", 0.2375, 0.0079, 0.2208], ["O", "4e", 0.1139, 0.7015, 0.3791], ["O", "4e", 0.3938, 0.1839, 0.5944]], "relaxed_in": "r²SCAN", "starting_structure": "a calculated one from the Materials Project"}, "values": {"static_permittivity": 16.8, "electronic_permittivity": 8.82, "ionic_permittivity": 7.97, "refractive_index": 2.97, "principal_refractive_indices": [2.866, 2.867, 3.166], "birefringence": 0.3, "reflectance_below_the_gap": 0.246, "electronic_polarisability_Å3_per_formula_unit": 5.58, "static_permittivity_tensor": [[16.5, 0, 2.0], [0, 14.6, 0], [2.0, 0, 19.2]], "electronic_permittivity_tensor": [[8.6, 0, 0.74], [0, 8.22, 0], [0.74, 0, 9.64]], "born_charges_e": [{"site": "Tc", "mean": 4.91, "tensor": [[4.84, 1.04, 0.12], [0.84, 4.57, -0.35], [0.14, -0.31, 5.32]]}, {"site": "O1", "mean": -2.05, "tensor": [[-2.23, -1.52, 0.67], [-1.22, -2.2, 0.94], [0.47, 0.83, -1.73]]}, {"site": "O2", "mean": -2.86, "tensor": [[-2.6, 1.17, -0.79], [1.44, -2.37, -0.66], [-0.61, -0.62, -3.59]]}], "infrared_active_frequencies_cm-1": [185, 284, 287, 312, 312, 342, 350, 447, 511, 519, 547, 603, 603, 741, 746], "permittivity_that_each_adds": [0.0, 0.03, 0.01, 0.26, 0.81, 0.67, 0.52, 3.14, 0.0, 0.08, 0.16, 0.73, 0.66, 0.54, 0.37], "other_optical_frequencies_cm-1": [114, 166, 188, 211, 212, 318, 323, 335, 338, 393, 500, 504, 523, 527, 616, 620, 727, 776], "highest_polar_longitudinal_frequency_cm-1": 840}, "ground_state": {"method": "r²SCAN", "program": "dft", "energy_above_hull_meV_per_atom": 0, "magnetic_order": "antiferromagnetic"}, "notes_on_the_results": {"notes": ["Of the 7.97 that the ions add to the mean permittivity, 3.14 comes from the vibration at 447 cm⁻¹ (kinetic energy 76% O and 24% Tc), 0.81 from that at 312 cm⁻¹ (91% Tc) and 0.73 from that at 603 cm⁻¹ (92% O). The lowest vibration that adds 0.1 or more is at 312 cm⁻¹ (86% Tc and 14% O), and adds 0.26. The polar vibrations' mean frequency, weighted by what each adds and taken over inverse squares, is 430 cm⁻¹.", "The lowest optical vibration's kinetic energy is 99% O, and the highest one's 100% O.", "Where the gap without exact exchange is narrow or closed, as it is here, HSE06's electronic permittivity can be far off.", "Whether it has a gap depends on its magnetic state, since it is a metal in at least one other that was tried.", "The structure's symmetry forbids piezoelectricity.", "For comparison, the crystal was relaxed again and calculated wholly in PBEsol, with a U of 3.5 eV on Tc. Its volume there is 2.6% larger. Its gap on the k-mesh is then 1.40 eV. That gives a mean electronic permittivity of 8.37 and a static one of 16.6, with the lowest vibration at 124 cm⁻¹. That relaxation, and any run in PBEsol with phonons or Berry phases, count in this record's times, but not in its values.", "The remaining notes are on the crystal's structure and ground state.", "Without a U, the gap in r²SCAN of a compound with moments on an open d shell can be several times too narrow."]}, "run_times": {"this_property": ["r²SCAN finite-difference Γ-point phonons with their ground state (24 atoms, 150 k-points, spin-polarised): 9.7 min on 16 vCPUs (AMD EPYC).", "r²SCAN single point with Berry-phase polarisation, 19 runs (24 atoms, 224 k-points, spin-polarised): 24 to 83 s each on 16 vCPUs (AMD EPYC), summing to 22 min.", "HSE06 single point (24 atoms, 36 k-points, spin-polarised): 90 s on 16 vCPUs (AMD EPYC).", "HSE06 DFPT permittivity and Born charges with their ground state (24 atoms, 36 k-points, further k-points of its own for the field's response, spin-polarised): 8.1 min on 32 vCPUs (AMD EPYC).", "PBEsol+U single point (24 atoms, 32 k-points, spin-polarised): 14 s on 4 vCPUs (AMD EPYC).", "PBEsol+U single point (24 atoms, 144 k-points, spin-polarised): 7 s on 16 vCPUs (AMD EPYC).", "PBEsol+U relaxation, 2 runs (24 atoms, 32 k-points, spin-polarised): 7 s (2 steps) and 12 s (9 steps) on 16 vCPUs (AMD EPYC).", "PBEsol+U single point with band energies, 3 runs (24 atoms, 144 k-points, spin-polarised): from 15 s (bands at 30 k-points) to 30 s (bands at 104 k-points) on 16 vCPUs (AMD EPYC), summing to 64 s.", "PBEsol+U DFPT Γ-point phonons, permittivity and Born charges with their ground state (24 atoms, 105 k-points, further k-points of its own for the field's response, spin-polarised): 3.9 min on 16 vCPUs (AMD EPYC).", "Together these used 15 vCPU-hours."]}}